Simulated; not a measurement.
{"formula": "Cs2CeAcSe4", "space_group": "P2/m", "property": "magnetic ground state among collinear orders", "method": {"name": "r²SCAN+rVV10", "program": "dft", "known_error": "On compounds of Ce, Yb and the actinides in our tests, it told rightly whether a magnet has a net moment or is an antiferromagnet in 29 of 41, and gave moments to 30 of 43 that have no magnetic order."}, "notes": ["The moments are spins alone, and a site's is that within a sphere whose radius is about 0.4 of its atom's shortest bond.", "The values with spin–orbit coupling rest on a further run, with no atom moved and the spins started along c. All the others leave it out. A small change in Ce's spin doesn't show that the coupling matters little.", "r²SCAN leaves the 4f electron of trivalent Ce at the Fermi level, which can make an insulator a metal. A partly filled 4f shell has several states in r²SCAN, and a calculation can end in one that is up to 0.1 eV per atom above the lowest.", "The moment on Ce is the spin alone, without the orbital moment, which opposes the spin and is usually larger."], "caution": "Some of these results are doubtful; see the notes after them.", "structure": {"cell": {"a": 7.801, "b": 4.504, "c": 8.728, "beta": 107.32}, "sites": [["Cs", "1a", 0, 0, 0], ["Cs", "1e", 0.5, 0.5, 0], ["Ce", "1f", 0, 0.5, 0.5], ["Ac", "1g", 0.5, 0, 0.5], ["Se", "2m", 0.2222, 0, 0.6928], ["Se", "2n", 0.2584, 0.5, 0.3027]], "relaxed_in": "r²SCAN+rVV10", "starting_structure": "a calculated one from the Alexandria database"}, "values": {"magnetic_order": "antiferromagnetic", "kind_of_order_is_decided_in_this_method": false, "net_moment_μB_per_formula_unit": 0.0, "site_moments_μB": {"Ce": [1.02, -1.02]}, "with_spin_orbit": {"sizes_of_spin_moments_μB": {"Ce": 1.01}}, "without_it_on_the_same_k_points": {"sizes_of_spin_moments_μB": {"Ce": 1.02}}, "list_of_orders": [{"order": "the ground state's order (spins opposed in all of the Ce–Ce pairs at 4.50 Å, none at 7.80 Å and all at 8.73 Å)", "energy_meV_per_magnetic_atom": -0.4}, {"order": "spins opposed in all of the Ce–Ce pairs at 4.50 Å, none at 7.80 Å and none at 8.73 Å", "energy_meV_per_magnetic_atom": -0.4}, {"order": "spins opposed in all of the Ce–Ce pairs at 4.50 Å, all at 7.80 Å and none at 8.73 Å", "energy_meV_per_magnetic_atom": -0.3}, {"order": "spins opposed in all of the Ce–Ce pairs at 4.50 Å, all at 7.80 Å and all at 8.73 Å", "energy_meV_per_magnetic_atom": -0.3}, {"order": "parallel spins", "energy_meV_per_magnetic_atom": 0}]}, "ground_state": {"method": "r²SCAN+rVV10", "program": "dft", "energy_above_hull_meV_per_atom": 6}, "notes_on_the_results": {"notes": ["By their coarse meshes of k-points, the list's energies can be several meV off.", "The lowest orders that were compared lie within 1 meV per magnetic atom of each other, so in this method the crystal would order only below about 10 K, if at all, unless other pairs of spins couple more strongly.", "The magnetic order is undecided, since the lowest states are too close to rank with confidence. One of them has a net moment of 1.0 μB per formula unit, and the values are for another. Spins are opposed in all of the Ce–Ce pairs at 4.50 Å. The spins form alternating (011) layers, 4.0 Å apart.", "This is the lowest state found from nine collinear starts. The list's distances and energies, per Ce, are from rougher runs with fewer k-points, on the structure relaxed from parallel spins. With the full k-points, and relaxed only where that promised a gain, this state lies 0.4 meV per Ce below parallel spins. Relaxing this order promised next to no gain, so its structure is the one to which the parallel start relaxed. The gap depends on the order: in r²SCAN+rVV10 and on the same k-points, another state, with a net moment of 1.0 μB per formula unit, has a gap that is 0.08 eV narrower. The list leaves out further states, from 0.0 up.", "Beside the open 4f shell of trivalent Ce, the gap in r²SCAN+rVV10 usually opens at the 4f levels, and one of this size was typically a third of HSE06's in our tests."]}}